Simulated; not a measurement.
{"formula": "Pd2ZrSn", "space_group": "Fm-3m", "property": "formation and cohesive energy", "units": {"formation energy": "eV per atom", "cohesive energy": "eV per atom"}, "notes": ["These energies are for 0 K, without zero-point motion, and without spin–orbit coupling unless their method names it.", "The starting structure is a calculated one from the Materials Cloud three-dimensional crystals database, as copied in the data set Massive Atomic Diversity, with 4 atoms in the primitive cell.", "A method without structure_from relaxed the crystal itself. Its time sums all of its runs on this crystal, with any search of magnetic orders. A method with structure_from starts from that ground state, whose runs its time leaves out, and so does one with relaxed_again_from, which then relaxes the crystal by its own method. Runs on elements and free atoms, which many crystals share, are mostly left out too. Machines differ, so like runs' times can differ severalfold. K-points are counted before symmetry."], "notes_on_several_methods": [{"methods": ["r²SCAN", "r²SCAN+D3", "r²SCAN+D4", "r²SCAN, corrected for spin–orbit coupling"], "note": "r²SCAN puts grey tin, the reference for Sn, too far below white tin, so a metal's formation energy can be about 0.1 eV too high for each Sn atom."}], "calculated": {"learned potentials": [{"method": "MACE-MPA-0 (a learned potential that was trained on PBE), at its own relaxed structure and not DFT's", "program": "UPET 0.3.1; MACE 0.3.16; ASE 3.30", "values": {"formation energy": -0.737}, "vCPU_hours": 0.74, "longest_run": "The learned potentials MACE-MPA-0, PET-MAD, PET-OMat and PET-OMATPES, relaxation in each (66 atoms): 64 s on 4 vCPUs (AMD EPYC)", "time_is_shared_with": ["PET-MAD", "PET-OMATPES", "PET-OMat"]}, {"method": "PET-MAD (a learned potential that was trained on r²SCAN), at its own relaxed structure and not DFT's", "program": "UPET 0.3.1; MACE 0.3.16; ASE 3.30", "values": {"formation energy": -0.748}, "vCPU_hours": 0.74, "longest_run": "The learned potentials MACE-MPA-0, PET-MAD, PET-OMat and PET-OMATPES, relaxation in each (66 atoms): 64 s on 4 vCPUs (AMD EPYC)", "time_is_shared_with": ["PET-OMATPES", "PET-OMat", "MACE-MPA-0"]}, {"method": "PET-OMat (a learned potential that was trained on PBE), at its own relaxed structure and not DFT's", "program": "UPET 0.3.1; MACE 0.3.16; ASE 3.30", "values": {"formation energy": -0.727}, "vCPU_hours": 0.74, "longest_run": "The learned potentials MACE-MPA-0, PET-MAD, PET-OMat and PET-OMATPES, relaxation in each (66 atoms): 64 s on 4 vCPUs (AMD EPYC)", "time_is_shared_with": ["PET-MAD", "PET-OMATPES", "MACE-MPA-0"]}, {"method": "PET-OMATPES (a learned potential that was trained on r²SCAN), at its own relaxed structure and not DFT's", "program": "UPET 0.3.1; MACE 0.3.16; ASE 3.30", "values": {"formation energy": -0.756}, "vCPU_hours": 0.74, "longest_run": "The learned potentials MACE-MPA-0, PET-MAD, PET-OMat and PET-OMATPES, relaxation in each (66 atoms): 64 s on 4 vCPUs (AMD EPYC)", "time_is_shared_with": ["PET-MAD", "PET-OMat", "MACE-MPA-0"]}], "the local density approximation": [{"method": "LDA", "program": "our DFT code", "notes": ["Its PAW files were made for PBE, and in tests two programs' LDA formation energies typically differed by 0.01 eV per atom, and by 0.02 in oxides."], "values": {"formation energy": -0.774}, "vCPU_hours": 0.052, "longest_run": "Our DFT code, LDA relaxation (4 atoms, 15×15×15 k-mesh, 4 steps): 8 s on 4 vCPUs (AMD EPYC)"}], "GGAs": [{"method": "BLYP", "program": "our DFT code", "values": {"formation energy": -0.611}, "vCPU_hours": 0.057, "longest_run": "Our DFT code, BLYP relaxation (4 atoms, 14×14×14 k-mesh, 4 steps): 8 s on 4 vCPUs (AMD EPYC)", "notes_on_the_results": {"notes": ["Its formation energy is from fcc Pd (space group Fm-3m, ferromagnetic in BLYP, unlike the real metal), hcp Zr (space group P6_3/mmc) and grey Sn (space group Fd-3m)."]}}, {"method": "PBE", "program": "VASP 6.6.1", "values": {"formation energy": -0.728}, "notes_on_the_results": {"notes": ["Its formation energy is from fcc Pd (space group Fm-3m, ferromagnetic in PBE, unlike the real metal), hcp Zr (space group P6_3/mmc) and grey Sn (space group Fd-3m)."]}}, {"method": "PBE", "program": "our DFT code", "values": {"formation energy": -0.727}, "vCPU_hours": 0.057, "longest_run": "Our DFT code, PBE relaxation (4 atoms, 14×14×14 k-mesh, 4 steps): 8 s on 4 vCPUs (AMD EPYC)"}, {"method": "PBEsol", "program": "our DFT code", "values": {"formation energy": -0.771}, "vCPU_hours": 0.06, "longest_run": "Our DFT code, PBEsol single point (8 atoms, 256 k-points, spin-polarised, light settings): 8 s on 4 vCPUs (AMD EPYC)"}, {"method": "PBEsol", "program": "VASP 6.6.1", "values": {"formation energy": -0.772}, "notes_on_the_results": {"notes": ["Its formation energy is from fcc Pd (space group Fm-3m, ferromagnetic in PBEsol, unlike the real metal), hcp Zr (space group P6_3/mmc) and white Sn (space group I4_1/amd; PBEsol puts this form 30 meV per atom lower than grey Sn)."]}}, {"method": "revPBE", "program": "our DFT code", "values": {"formation energy": -0.708}, "vCPU_hours": 0.06, "longest_run": "Our DFT code, revPBE relaxation (4 atoms, 14×14×14 k-mesh, 4 steps): 9 s on 4 vCPUs (AMD EPYC)", "notes_on_the_results": {"notes": ["Its formation energy is from fcc Pd (space group Fm-3m, ferromagnetic in revPBE, unlike the real metal), hcp Zr (space group P6_3/mmc) and grey Sn (space group Fd-3m)."]}}, {"method": "RPBE", "program": "our DFT code", "values": {"formation energy": -0.7}, "vCPU_hours": 0.062, "longest_run": "Our DFT code, RPBE single point (8 atoms, 216 k-points, spin-polarised, light settings): 8 s on 4 vCPUs (AMD EPYC)", "notes_on_the_results": {"notes": ["Its formation energy is from fcc Pd (space group Fm-3m, ferromagnetic in RPBE, unlike the real metal), hcp Zr (space group P6_3/mmc) and grey Sn (space group Fd-3m)."]}}], "GGAs with dispersion forces": [{"method": "BEEF-vdW", "program": "VASP 6.6.1", "values": {"formation energy": -0.702}, "notes_on_the_results": {"notes": ["Its formation energy is from fcc Pd (space group Fm-3m, ferromagnetic in BEEF-vdW, unlike the real metal), hcp Zr (space group P6_3/mmc) and grey Sn (space group Fd-3m)."]}}, {"method": "optB86b-vdW", "program": "VASP 6.6.1", "values": {"formation energy": -0.752}, "notes_on_the_results": {"notes": ["Its formation energy is from fcc Pd (space group Fm-3m, ferromagnetic in optB86b-vdW, unlike the real metal), hcp Zr (space group P6_3/mmc) and white Sn (space group I4_1/amd; optB86b-vdW puts this form 23 meV per atom lower than grey Sn)."]}}, {"method": "optB88-vdW", "program": "VASP 6.6.1", "values": {"formation energy": -0.722}, "notes_on_the_results": {"notes": ["Its formation energy is from fcc Pd (space group Fm-3m, ferromagnetic in optB88-vdW, unlike the real metal), hcp Zr (space group P6_3/mmc) and grey Sn (space group Fd-3m)."]}}, {"method": "PBE+D3", "program": "our DFT code", "values": {"formation energy": -0.771}, "vCPU_hours": 0.058, "longest_run": "Our DFT code, PBE+D3 relaxation (4 atoms, 14×14×14 k-mesh, 4 steps): 8 s on 4 vCPUs (AMD EPYC)"}, {"method": "rev-vdW-DF2", "program": "VASP 6.6.1", "values": {"formation energy": -0.749}, "notes_on_the_results": {"notes": ["Its formation energy is from fcc Pd (space group Fm-3m, ferromagnetic in rev-vdW-DF2, unlike the real metal), hcp Zr (space group P6_3/mmc) and grey Sn (space group Fd-3m)."]}}, {"method": "revPBE+D3", "program": "our DFT code", "values": {"formation energy": -0.784}, "vCPU_hours": 0.054, "longest_run": "Our DFT code, revPBE+D3 relaxation (4 atoms, 15×15×15 k-mesh, 4 steps): 8 s on 4 vCPUs (AMD EPYC)"}, {"method": "rVV10", "program": "VASP 6.6.1", "values": {"formation energy": -0.683}, "notes_on_the_results": {"notes": ["Its formation energy is from fcc Pd (space group Fm-3m, ferromagnetic in rVV10, unlike the real metal), hcp Zr (space group P6_3/mmc) and grey Sn (space group Fd-3m)."]}}, {"method": "vdW-DF-cx", "program": "VASP 6.6.1", "values": {"formation energy": -0.766}}, {"method": "vdW-DF2", "program": "VASP 6.6.1", "values": {"formation energy": -0.567}, "notes_on_the_results": {"notes": ["Its formation energy is from fcc Pd (space group Fm-3m, ferromagnetic in vdW-DF2, unlike the real metal), hcp Zr (space group P6_3/mmc) and grey Sn (space group Fd-3m)."]}}, {"method": "vdW-DF3-opt2", "program": "VASP 6.6.1", "values": {"formation energy": -0.75}, "notes_on_the_results": {"notes": ["Its formation energy is from fcc Pd (space group Fm-3m, ferromagnetic in vdW-DF3-opt2, unlike the real metal), hcp Zr (space group P6_3/mmc) and white Sn (space group I4_1/amd; vdW-DF3-opt2 puts this form 13 meV per atom lower than grey Sn)."]}}, {"method": "BEEF-vdW, with its ensemble's spread", "program": "VASP 6.6.1", "relaxed_again_from": "r²SCAN", "uncertainty_of_the_calculation": {"formation energy": 0.11}, "values": {"formation energy": -0.702}}], "meta-GGAs": [{"method": "LAK", "program": "VASP 6.6.1", "values": {"formation energy": -0.61}, "notes_on_the_results": {"notes": ["Its formation energy is from fcc Pd (space group Fm-3m, ferromagnetic in LAK, unlike the real metal), hcp Zr (space group P6_3/mmc) and grey Sn (space group Fd-3m)."]}}, {"method": "MS2", "program": "VASP 6.6.1", "values": {"formation energy": -0.807}, "notes_on_the_results": {"notes": ["Its formation energy is from fcc Pd (space group Fm-3m, ferromagnetic in MS2, unlike the real metal), hcp Zr (space group P6_3/mmc) and white Sn (space group I4_1/amd; MS2 puts this form 43 meV per atom lower than grey Sn)."]}}, {"method": "OFR2", "program": "VASP 6.6.1", "notes": ["In our tests this functional took one or more elements, which it isn't run on, to energies that seem too low by over 0.1 eV per atom. A compound could do the same."], "values": {"formation energy": -0.743}, "notes_on_the_results": {"notes": ["Its formation energy is from fcc Pd (space group Fm-3m, ferromagnetic in OFR2, unlike the real metal), hcp Zr (space group P6_3/mmc) and grey Sn (space group Fd-3m)."]}}, {"method": "r²SCAN", "program": "our DFT code", "values": {"formation energy": -0.75, "cohesive energy": 5.04}, "vCPU_hours": 0.1, "longest_run": "Our DFT code, r²SCAN single point (8 atoms, 216 k-points, spin-polarised, light settings): 13 s on 4 vCPUs (AMD EPYC)"}, {"method": "r²SCAN", "program": "VASP 6.6.1", "values": {"formation energy": -0.75, "cohesive energy": 5.02}}, {"method": "r²SCAN", "program": "ABINIT 10.8.3", "values": {"formation energy": -0.745}}, {"method": "r²SCAN+D3", "program": "our DFT code", "values": {"formation energy": -0.778}, "vCPU_hours": 0.069, "longest_run": "Our DFT code, r²SCAN+D3 relaxation (4 atoms, 14×14×14 k-mesh, 4 steps): 10 s on 4 vCPUs (AMD EPYC)", "notes_on_the_results": {"notes": ["Its formation energy is from fcc Pd (space group Fm-3m, ferromagnetic in r²SCAN+D3, unlike the real metal; the moments lower it by about 10 meV per atom), ω-Zr (space group P6/mmm; r²SCAN+D3 puts this form 16 meV per atom lower than hcp Zr) and grey Sn (space group Fd-3m)."]}}, {"method": "r²SCAN+D4", "program": "our DFT code", "values": {"formation energy": -0.765}, "vCPU_hours": 0.068, "longest_run": "Our DFT code, r²SCAN+D4 relaxation (4 atoms, 14×14×14 k-mesh, 4 steps): 9 s on 4 vCPUs (AMD EPYC)", "notes_on_the_results": {"notes": ["Its formation energy is from fcc Pd (space group Fm-3m, ferromagnetic in r²SCAN+D4, unlike the real metal; the moments lower it by about 10 meV per atom), ω-Zr (space group P6/mmm; r²SCAN+D4 puts this form 13 meV per atom lower than hcp Zr) and grey Sn (space group Fd-3m)."]}}, {"method": "r²SCAN+rVV10", "program": "our DFT code", "values": {"formation energy": -0.775, "cohesive energy": 5.36}, "vCPU_hours": 0.1, "longest_run": "Our DFT code, r²SCAN+rVV10 single point (8 atoms, 216 k-points, spin-polarised, light settings): 11 s on 4 vCPUs (AMD EPYC)", "notes_on_the_results": {"notes": ["Its formation energy is from fcc Pd (space group Fm-3m, ferromagnetic in r²SCAN+rVV10, unlike the real metal; the moments lower it by about 10 meV per atom), ω-Zr (space group P6/mmm, lower in r²SCAN+rVV10 than its usual form) and grey Sn (space group Fd-3m)."]}}, {"method": "SCAN", "program": "VASP 6.6.1", "values": {"formation energy": -0.804}, "notes_on_the_results": {"notes": ["Its formation energy is from fcc Pd (space group Fm-3m, ferromagnetic in SCAN, unlike the real metal), ω-Zr (space group P6/mmm; SCAN puts this form 15 meV per atom lower than hcp Zr) and grey Sn (space group Fd-3m)."]}}, {"method": "r²SCAN+rVV10, corrected for spin–orbit coupling", "program": "our DFT code", "structure_from": "r²SCAN+rVV10", "spin_orbit_shift_from": {"formation energy": "r²SCAN+rVV10+SOC in our DFT code", "cohesive energy": "r²SCAN+rVV10+SOC in our DFT code"}, "values": {"formation energy": -0.771}, "vCPU_hours": 0.058, "longest_run": "Our DFT code, r²SCAN+rVV10+SOC single point with density of states (4 atoms, 2,000 k-points): 13 s on 16 vCPUs (Intel Xeon)", "notes_on_the_results": {"notes": ["Its formation energy is from fcc Pd (space group Fm-3m, ferromagnetic in r²SCAN+rVV10, unlike the real metal; the moments lower it by about 10 meV per atom), ω-Zr (space group P6/mmm, lower in r²SCAN+rVV10 than its usual form) and grey Sn (space group Fd-3m)."]}}, {"method": "r²SCAN, corrected for spin–orbit coupling", "program": "our DFT code", "structure_from": "r²SCAN", "spin_orbit_shift_from": {"formation energy": "r²SCAN+SOC in our DFT code", "cohesive energy": "r²SCAN+SOC in our DFT code"}, "values": {"formation energy": -0.746}, "vCPU_hours": 0.04, "longest_run": "Our DFT code, r²SCAN+SOC single point with density of states (4 atoms, 2,000 k-points): 9 s on 16 vCPUs (AMD EPYC)"}], "hybrid functionals": [{"method": "B3LYP", "program": "our DFT code", "values": {"formation energy": -0.779}, "vCPU_hours": 1.3, "longest_run": "Our DFT code, B3LYP relaxation (4 atoms, 7×7×7 k-mesh, 5 steps): 1.9 min on 16 vCPUs (Intel Xeon)", "notes_on_the_results": {"notes": ["Its formation energy is from fcc Pd (space group Fm-3m, ferromagnetic in the lowest state that our search found in B3LYP, unlike the real metal), hcp Zr (space group P6_3/mmc) and grey Sn (space group Fd-3m)."]}}, {"method": "HSE06", "program": "our DFT code", "values": {"formation energy": -0.906}, "vCPU_hours": 1.1, "longest_run": "Our DFT code, HSE06 relaxation (4 atoms, 7×7×7 k-mesh, 4 steps): 90 s on 16 vCPUs (Intel Xeon)", "notes_on_the_results": {"notes": ["Its formation energy is from fcc Pd (space group Fm-3m, ferromagnetic in the lowest state that our search found in HSE06, unlike the real metal; the moments lower it by about 50 meV per atom), hcp Zr (space group P6_3/mmc) and grey Sn (space group Fd-3m)."]}}, {"method": "HSE06", "program": "VASP 6.6.1", "values": {"formation energy": -0.906}, "notes_on_the_results": {"notes": ["Its formation energy is from fcc Pd (space group Fm-3m, ferromagnetic in the lowest state that our search found in HSE06, unlike the real metal; the moments lower it by about 50 meV per atom), hcp Zr (space group P6_3/mmc) and grey Sn (space group Fd-3m)."]}}, {"method": "HSE06+D3", "program": "our DFT code", "values": {"formation energy": -0.994}, "vCPU_hours": 1.1, "longest_run": "Our DFT code, HSE06+D3 relaxation (4 atoms, 7×7×7 k-mesh, 6 steps): 1.9 min on 16 vCPUs (Intel Xeon)", "notes_on_the_results": {"notes": ["Its formation energy is from fcc Pd (space group Fm-3m, ferromagnetic in the lowest state that our search found in HSE06+D3, unlike the real metal; the moments lower it by about 50 meV per atom), ω-Zr (space group P6/mmm; HSE06+D3 puts this form 19 meV per atom lower than hcp Zr) and grey Sn (space group Fd-3m)."]}}, {"method": "HSEsol", "program": "our DFT code", "values": {"formation energy": -0.937}, "vCPU_hours": 0.88, "longest_run": "Our DFT code, HSEsol relaxation (4 atoms, 7×7×7 k-mesh, 5 steps): 75 s on 16 vCPUs (AMD EPYC)", "notes_on_the_results": {"notes": ["Its formation energy is from fcc Pd (space group Fm-3m, ferromagnetic in the lowest state that our search found in HSEsol, unlike the real metal), ω-Zr (space group P6/mmm; HSEsol puts this form 12 meV per atom lower than hcp Zr) and grey Sn (space group Fd-3m)."]}}, {"method": "PBE0", "program": "our DFT code", "values": {"formation energy": -0.926}, "vCPU_hours": 1.4, "longest_run": "Our DFT code, PBE0 single point (4 atoms, 7×7×7 k-mesh, spin-polarised): 1.8 min on 16 vCPUs (Intel Xeon)", "notes_on_the_results": {"notes": ["Its formation energy is from fcc Pd (space group Fm-3m, ferromagnetic in the lowest state that our search found in PBE0, unlike the real metal), hcp Zr (space group P6_3/mmc) and grey Sn (space group Fd-3m)."]}}, {"method": "r²SCAN0", "program": "our DFT code", "values": {"formation energy": -0.933}, "vCPU_hours": 2.2, "longest_run": "Our DFT code, r²SCAN0 relaxation (4 atoms, 7×7×7 k-mesh, 5 steps): 3.6 min on 16 vCPUs (Intel Xeon)", "notes_on_the_results": {"notes": ["Its formation energy is from fcc Pd (space group Fm-3m, ferromagnetic in the lowest state that our search found in r²SCAN0, unlike the real metal), ω-Zr (space group P6/mmm; r²SCAN0 puts this form 18 meV per atom lower than hcp Zr) and grey Sn (space group Fd-3m)."]}}, {"method": "r²SCANh", "program": "our DFT code", "values": {"formation energy": -0.825}, "vCPU_hours": 1.1, "longest_run": "Our DFT code, r²SCANh relaxation (4 atoms, 7×7×7 k-mesh, 4 steps): 94 s on 16 vCPUs (AMD EPYC)", "notes_on_the_results": {"notes": ["Its formation energy is from fcc Pd (space group Fm-3m, ferromagnetic in the lowest state that our search found in r²SCANh, unlike the real metal), ω-Zr (space group P6/mmm; r²SCANh puts this form 13 meV per atom lower than hcp Zr) and grey Sn (space group Fd-3m)."]}}, {"method": "HSE06, corrected for spin–orbit coupling", "program": "our DFT code", "structure_from": "HSE06", "spin_orbit_shift_from": {"formation energy": "r²SCAN+SOC in our DFT code"}, "values": {"formation energy": -0.902}, "vCPU_hours": 0.031, "longest_run": "Our DFT code, r²SCAN+SOC single point with density of states (4 atoms, 2,000 k-points): 7 s on 16 vCPUs (AMD EPYC)", "notes_on_the_results": {"notes": ["Its formation energy is from fcc Pd (space group Fm-3m, ferromagnetic in the lowest state that our search found in HSE06, unlike the real metal; the moments lower it by about 50 meV per atom), hcp Zr (space group P6_3/mmc) and grey Sn (space group Fd-3m)."]}}], "the RPA": [{"method": "RPA", "program": "VASP 6.6.1", "structure_from": "r²SCAN", "qualified_as": {"formation energy": "from hcp Zr and white Sn"}, "uncertainty_of_the_calculation": {"formation energy": 0.03, "cohesive energy": 0.1}, "notes": ["The RPA's orbitals, r²SCAN's and not PBEsol's, were chosen here partly because they matched measured energies and volumes slightly better, in tests that may have included this crystal."], "values": {"formation energy": -0.84, "cohesive energy": 4.93}}]}, "without_a_value": [{"methods": ["AM05 in VASP"], "why": "It ran, and gave no value of this that we count. Its report says: Elemental Zr couldn't be calculated in AM05, so there is no formation energy."}, {"methods": ["revTPSS in VASP"], "why": "Our set-up doesn't run it."}, {"methods": ["r²SCAN-L in VASP"], "why": "Our set-up doesn't run it."}, {"methods": ["AFQMC on cohesion, on r²SCAN in our DFT code"], "why": "Our set-up doesn't run it: This set-up of AFQMC has no energy for a free atom of Pd."}, {"methods": ["diffusion Monte Carlo on cohesion, on r²SCAN in our DFT code"], "why": "Our set-up doesn't run it: As it's set up here, diffusion Monte Carlo takes only an insulator without moments, and this crystal isn't one."}], "notes_on_the_results": {"notes_on_several_methods": [{"methods": ["r²SCAN", "r²SCAN, corrected for spin–orbit coupling"], "note": "Its formation energy is from fcc Pd (space group Fm-3m, ferromagnetic in r²SCAN, unlike the real metal; the moments lower it by about 10 meV per atom), ω-Zr (space group P6/mmm, lower in r²SCAN than its usual form) and grey Sn (space group Fd-3m)."}]}}